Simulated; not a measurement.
{"formula": "NbFe4Ga", "space_group": "F-43m", "property": "band gap", "method": {"name": "HSE06, without phonons or spin–orbit coupling", "program": "dft", "known_error": "In our tests HSE06 closed several narrow gaps, of up to 0.3 eV, and an optical one of 0.75 eV. A zero can also be false where the real crystal has a lower symmetry."}, "notes": ["The remaining notes are on the crystal's structure and ground state.", "r²SCAN puts the magnetic metals Cr, Fe and Co too low in energy beside many of their compounds, so one that has been made can seem unstable, most of all where that element is among its competing phases.", "r²SCAN can give a metal moments that are too large, or that the real one lacks, and can choose the wrong order."], "values": {"band_gap_eV": 0.0}, "structure": {"cell": {"a": 6.795}, "sites": [["Nb", "4a", 0, 0, 0], ["Fe", "16e", 0.6245, 0.6245, 0.6245], ["Ga", "4c", 0.25, 0.25, 0.25]], "relaxed_in": "r²SCAN", "starting_structure": "a calculated one from the Alexandria database"}, "ground_state": {"method": "r²SCAN", "program": "dft", "energy_above_hull_meV_per_atom": 98, "band_gap_eV": 0.0, "magnetic_order": "ferrimagnetic"}, "notes_on_the_results": {"notes": ["Neither spin has a gap at the Fermi level in HSE06."]}, "run_times": {"this_property": ["HSE06 single point with band energies (6 atoms, 6×6×6 k-mesh, bands at 10 k-points, spin-polarised): 46 s on 16 vCPUs (AMD EPYC).", "HSE06 single point (6 atoms, 6×6×6 k-mesh, spin-polarised): 27 s on 16 vCPUs (AMD EPYC).", "Together these used 19 vCPU-minutes."]}}